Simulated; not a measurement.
{"formula": "PrAgSb2", "space_group": "P4/nmm", "property": "Seebeck coefficient against doping and temperature", "of": {"carriers": "electrons"}, "method": {"name": "Boltzmann equation at a constant relaxation time, on HSE06's bands without spin–orbit coupling, as our own script fitted them to its levels and r²SCAN's", "program": "Our DFT code and BoltzTraP2 26.3.1", "known_error": "In our tests on five undoped semimetals at 300 K, it had the wrong sign in two, and missed the measured coefficients by 8 to 79 μV/K, while it gave another, Fe₂VAl, a false gap of about 1 eV. In later tests with our DFT code on ScAs and WSi₂, whose bands overlap by over 1 eV, it had the right signs, and missed their small coefficients by up to 7 μV/K. Our only test on a doped crystal whose bands overlap by over 0.1 eV in r²SCAN was Cu₃SbSe₄, which is really a semiconductor, and there it missed measured coefficients by up to 370 μV/K. Those tests were with spin–orbit coupling."}, "notes": ["Each mass is that of one parabolic band with as many electrons and the same conductivity or Seebeck coefficient. Those are of the electrons alone, and count the undoped crystal's own among them. The Seebeck mass is null where no such band was found.", "The values without an axis are for grains of all orientations side by side.", "While one sign of carrier conducts, the coefficient depends on how the relaxation time changes with energy, and not on its length. The second set of values has scattering in proportion to the density of states, which in doped crystals missed measurements by more, nearly always falling short, and sometimes had the wrong sign. Among undoped semimetals it had the measured sign in CoSi, NbP, NbAs, TaAs and ScAs, but on r²SCAN's bands not in Fe₂VAl.", "Doping only moves the Fermi level in the static crystal's bands, which is crude at 10²¹ per cm³. Phonon drag and polarons are left out, and whether the crystal can be so doped or so heated isn't calculated.", "The remaining notes are on the crystal's structure and ground state.", "Pr is calculated as trivalent, with its 4f electrons held in the core, so their moment and levels are left out. Its PAW file is pslibrary's, regenerated with an added f projector that was set by agreement with VASP.", "The ground state's values with spin–orbit coupling are our DFT code's without it, plus the changes that VASP finds in r²SCAN, since our DFT code can't add it with our PAW files that hold 4f electrons in the core."], "caution": "Some of these results are doubtful; see the notes after them.", "structure": {"origin_choice": 2, "cell": {"a": 4.359, "c": 10.839}, "sites": [["Pr", "2c", 0.25, 0.25, 0.2638], ["Ag", "2a", 0.75, 0.25, 0], ["Sb", "2b", 0.75, 0.25, 0.5], ["Sb", "2c", 0.25, 0.25, 0.8291]], "relaxed_in": "r²SCAN+rVV10", "starting_structure": "a calculated one from the Materials Project"}, "values": {"seebeck_coefficient_microvolt_per_K": null}, "ground_state": {"method": "r²SCAN+rVV10", "program": "our DFT code", "energy_above_hull_meV_per_atom": 0, "magnetic_order_without_4f_moments": "none"}, "notes_on_the_results": {"notes": ["The interpolation misses further points by about 16 meV, which is more than our check allows. So the figures are only a guide, and aren't counted as this crystal's values.", "The bands are r²SCAN's, corrected by a fit to HSE06's own levels at 97 k-points. Near the edges the fit misses a point that is left out of it by about 16 meV, on average.", "The bands have an overlap of 1.10 eV, against an overlap of 1.03 eV in r²SCAN. A narrow gap or an overlap can change much with the method, and these results with it. The 4f electrons of Pr are held in the core. That leaves out their moments, which would scatter the carriers, and their levels, which may lie in the gap and trap them.", "Within 0.3 eV of their bottom, the conduction bands have minima at a point near k = (0.46, 0, 0.03) (4 valleys), at a point near k = (0.4, 0.06, 0) (8 valleys, 0.05 eV higher) and at a point near k = (0.25, 0.14, 0.5) (8 valleys, 0.26 eV higher). Here k is in the reciprocal axes of the conventional cell. Valleys with a barrier of under 15 meV between them count as one.", "These bands leave out spin–orbit coupling, which our DFT code can't give with the PAW files that we made to hold 4f in the core. It would change the coefficient wherever it splits or moves a band's edge. In VASP's r²SCAN, the bands have an overlap of 0.98 eV with it, and an overlap of 0.77 eV without.", "BoltzTraP2 interpolated the bands from 644 k-points that symmetry leaves distinct, and misses further points in and around the overlap by about 16 meV.", "If the real crystal has a gap, even HSE06 may leave it too narrow or closed, since the structure was relaxed without one, which can move the bonds that set it.", "The undoped crystal's own electrons and holes change the coefficient by 10 μV/K or more up to 10²¹ per cm³ at 300 K, up to 10²¹ at 600 K and up to 10²¹ at 900 K, and the second set's often at heavier doping and lower temperature too. Those values hang on the overlap, and on giving electrons and holes the same relaxation time.", "The undoped values hang on the overlap, and the coefficient above all on the assumption that electrons and holes have the same relaxation time.", "The highest power factor is sought among the dopings of 10¹⁷ to 10²¹ per cm³ that give the coefficient the carriers' own sign, and leave the Fermi level within 0.5 eV of the overlap. At 300, 600 and 900 K it is still rising at one of those limits. At 300, 600 and 900 K its coefficient is under 100 μV/K in size, so the carriers' own conduction of heat would leave a poor thermoelectric.", "The remaining notes are on the crystal's structure and ground state.", "An estimate puts this formula's other structure higher. It rests on a stored DFT result in VASP's r²SCAN, shifted by a fit to the scale of our DFT code's r²SCAN+rVV10. Only the shift depends on a structure that a learned potential relaxed."]}, "run_times": {"this_property": ["Our DFT code, r²SCAN single point, 2 runs (8 atoms): 7 s (64 k-points) and 14 s (432 k-points) on 4 vCPUs (Intel Xeon).", "Our DFT code, r²SCAN single point with band energies, 6 runs (8 atoms, 256 k-points): from 11 s (bands at 127 k-points) to 26 s (bands at 121 k-points) on 16 vCPUs (Intel Xeon), summing to 88 s.", "Our DFT code, r²SCAN single point with band energies, 4 runs (8 atoms, 256 k-points): from 11 s (bands at 10 k-points) to 25 s (bands at 39 k-points) on 4 vCPUs (Intel Xeon), summing to 66 s.", "Gaussian-process model of a hybrid's correction to the bands, 5 runs: 1 to 2 s each on 4 vCPUs (AMD EPYC), summing to 7 s.", "Our DFT code, HSE06 single point with band energies, 4 runs (8 atoms, 36 k-points, light settings): from 3.1 min to 4.2 min (both of those: bands at 20 k-points) on 16 vCPUs (Intel Xeon), summing to 14 min.", "BoltzTraP2, band interpolation and Boltzmann transport (8 atoms, 10 bands, 644 irreducible k-points): 18 s on 4 vCPUs (AMD EPYC).", "BoltzTraP2, band interpolation and search for valleys (8 atoms, 10 bands, 644 irreducible k-points): 14 s on 4 vCPUs (AMD EPYC).", "Together these used 4.3 vCPU-hours."]}}